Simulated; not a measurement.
{"material": "amorphous B₀.₆Y₀.₄O₁.₂₉N₀.₁₄ on Si₃Ge", "family": "amorphous insulators on silicon, germanium and other cubic channels", "design": {"channel": "Si3Ge", "host": "B", "guest": "Y", "share": 0.4, "nitrogen": 0.1}, "what": "one periodic stack of amorphous B₀.₆Y₀.₄O₁.₂₉N₀.₁₄ and Si₃Ge(001), with two interfaces", "formula": "Y22B33Ge24N9O85Si64", "method": "A stack is periodic, with two abrupt interfaces on Si₃Ge(001), and has no native oxide, interlayer, hydrogen or fixed charge. The insulator has just enough extra anions to take the electrons of the faces' cut bonds. The channel is an unstrained, ordered cell of eight atoms, and not a random alloy. The insulator was melted and quenched between the faces by the learned potential PET-MAD, with every mass set to 25 u, under restraints that keep the channel whole, its back bonds free of anions, the anions apart and the film unpolarised. Then r²SCAN relaxed it for up to about eight steps at one k-point, with the channel's inner planes held, and lined up the two sides by the potentials at their atoms. The insulator's edges are medians over 6 cells of the glass alone, which PET-MAD quenched and r²SCAN relaxed. They are from PBE0 with 1/ε∞ of exact exchange, in one snapshot of PET-MAD's zero-point and 300 K vibrations. The channel's edges are HSE06's at r²SCAN's lattice, with the valence edge raised as spin–orbit coupling raises r²SCAN's. The code is our DFT code, but for the channel's lattice and spin–orbit shift and the glass's ε∞, which are VASP's.", "check_against_measurements": {"summary": "This method failed its check, against internal photoemission from one group on 12 channels and photoemission from seven groups on silicon. Between channels, a change in the insulator's conduction edge over the channel's valence edge was 0.68 eV off (root mean square), where 0.5 was allowed and predicting no change gives 0.70. A change of insulator was 0.69 eV off for electrons, against 0.64, and 0.87 for holes, against 0.92. Without silica, both were about twice as far off as predicting no change. Against internal photoemission, the conduction edges of insulators other than silica lay 0.5 eV too low on silicon, on average, and 0.5 eV too high on germanium. Barriers for holes were 0.7 eV too high on average, and Al₂O₃'s and HfO₂'s on silicon 0.9 to 2.3 eV too high. Nine of the alloy channels weren't compared, SiGe among them. The channel's gap, which the barrier for electrons subtracts, is unchecked, as are the density, the permittivity and the bonds.", "properties": {}}, "caveats": ["The potential feels no long-range field, and it sets where the ions near the interface end up, and so the interface's dipole. Melting eight pairs again in r²SCAN moved their mean barriers by up to 0.7 eV, and the standard errors leave that out.", "A stack has a gap if r²SCAN gives it over 0.3 eV at its one k-point. The others are averaged in, and the mean is unsound if they are the majority.", "By our own rule, a cell is partly crystallised if its cations' strongest Bragg peak is over half a perfect crystal's. Glassy ones have 0.15 to 0.4 of it, and some lie between.", "The hybrid's gaps of these glasses can miss those of real films by about 2 eV either way. Silica's is 9.9 eV against a measured 8.9 (Afanas'ev and Stesmans, 2000)."], "this_stack": {"electron_barrier_ev": 2.248, "hole_barrier_ev": 3.697, "r2scan_gap_at_one_k_point_ev": 1.186}, "mean_of_all_stacks": {"electron_barrier_ev": 2.409, "hole_barrier_ev": 3.536, "percent_with_a_gap": 90.0}, "partly_crystallised": false, "strongest_bragg_peak_of_the_cations": 0.184, "mean_atom_of_the_channel_faces": {"bonds_to_insulator_anions": 2.0, "bonds_to_insulator_cations": 0.0, "bonds_along_the_face": 0.0, "share_with_under_four_bonds": 0.0}, "largest_force_left_ev_angstrom": 0.099, "quench_ps": 14.4, "structure_from_learned_potential": {"lattice_angstrom": [[10.99, 0.0, 0.0], [0.0, 10.99, 0.0], [0.0, 0.0, 30.567]], "sites_fractional": [["Si", 0.0209, 0.0267, 0.4363], ["Si", 0.2294, 0.2218, 0.4509], ["Si", 0.9794, 0.4627, 0.4588], ["Si", 0.2861, 0.7758, 0.4525], ["Si", 0.4778, 0.9772, 0.453], ["Si", 0.7721, 0.2561, 0.4488], ["Si", 0.4746, 0.4783, 0.4511], ["Si", 0.7652, 0.7435, 0.4581], ["Ge", 0.1248, 0.3727, 0.4085], ["Si", 0.379, 0.1214, 0.407], ["Ge", 0.1319, 0.8653, 0.4051], ["Si", 0.3892, 0.6342, 0.407], ["Ge", 0.6195, 0.3658, 0.4079], ["Si", 0.88, 0.1372, 0.3971], ["Ge", 0.6323, 0.8706, 0.4106], ["Si", 0.8831, 0.6163, 0.4115], ["Si", 0.006, 0.2601, 0.3568], ["Ge", 0.2525, 0.0002, 0.3595], ["Si", 0.9991, 0.7431, 0.3619], ["Ge", 0.2535, 0.5064, 0.3628], ["Si", 0.4985, 0.2456, 0.3603], ["Ge", 0.7489, 0.9999, 0.3602], ["Si", 0.5076, 0.7539, 0.3604], ["Ge", 0.7492, 0.5, 0.3627], ["Si", 0.1236, 0.1264, 0.3146], ["Si", 0.3764, 0.3736, 0.3146], ["Si", 0.1236, 0.6264, 0.3146], ["Si", 0.3764, 0.8736, 0.3146], ["Si", 0.6236, 0.1264, 0.3146], ["Si", 0.8764, 0.3736, 0.3146], ["Si", 0.6236, 0.6264, 0.3146], ["Si", 0.8764, 0.8736, 0.3146], ["Si", 0.9986, 0.0014, 0.2706], ["Si", 0.2514, 0.2486, 0.2706], ["Si", 0.9986, 0.5014, 0.2706], ["Si", 0.2514, 0.7486, 0.2706], ["Si", 0.4986, 0.0014, 0.2706], ["Si", 0.7514, 0.2486, 0.2706], ["Si", 0.4986, 0.5014, 0.2706], ["Si", 0.7514, 0.7486, 0.2706], ["Ge", 0.1236, 0.3736, 0.2257], ["Si", 0.3764, 0.1264, 0.2257], ["Ge", 0.1236, 0.8736, 0.2257], ["Si", 0.3764, 0.6264, 0.2257], ["Ge", 0.6236, 0.3736, 0.2257], ["Si", 0.8764, 0.1264, 0.2257], ["Ge", 0.6236, 0.8736, 0.2257], ["Si", 0.8764, 0.6264, 0.2257], ["Si", 0.9986, 0.2486, 0.1798], ["Ge", 0.2514, 0.0014, 0.1798], ["Si", 0.9986, 0.7486, 0.1798], ["Ge", 0.2514, 0.5014, 0.1798], ["Si", 0.4986, 0.2486, 0.1798], ["Ge", 0.7514, 0.0014, 0.1798], ["Si", 0.4986, 0.7486, 0.1798], ["Ge", 0.7514, 0.5014, 0.1798], ["Si", 0.1236, 0.1264, 0.1348], ["Si", 0.3764, 0.3736, 0.1348], ["Si", 0.1236, 0.6264, 0.1348], ["Si", 0.3764, 0.8736, 0.1348], ["Si", 0.6236, 0.1264, 0.1348], ["Si", 0.8764, 0.3736, 0.1348], ["Si", 0.6236, 0.6264, 0.1348], ["Si", 0.8764, 0.8736, 0.1348], ["Si", 0.0001, 0.0007, 0.0907], ["Si", 0.2505, 0.2547, 0.0918], ["Si", 0.9964, 0.5005, 0.0918], ["Si", 0.2537, 0.7493, 0.09], ["Si", 0.5037, 0.9987, 0.0894], ["Si", 0.7531, 0.2443, 0.0891], ["Si", 0.4939, 0.5014, 0.0896], ["Si", 0.7506, 0.7494, 0.0912], ["Ge", 0.1171, 0.3743, 0.0468], ["Si", 0.381, 0.1349, 0.0494], ["Ge", 0.1294, 0.8771, 0.0459], ["Si", 0.3759, 0.6316, 0.0424], ["Ge", 0.6187, 0.3681, 0.0469], ["Si", 0.88, 0.1187, 0.0431], ["Ge", 0.6313, 0.8705, 0.0429], ["Si", 0.8734, 0.6233, 0.0475], ["Si", 0.0149, 0.2341, 0.0003], ["Ge", 0.2388, 0.0356, 0.0035], ["Si", 0.002, 0.7452, 0.0061], ["Ge", 0.2098, 0.5315, 0.9991], ["Si", 0.4957, 0.2501, 0.9996], ["Ge", 0.7874, 0.9662, 0.9914], ["Si", 0.5203, 0.7344, 0.9977], ["Ge", 0.7248, 0.513, 0.0021], ["O", 0.9968, 0.0488, 0.8842], ["O", 0.9942, 0.7486, 0.8334], ["B", 0.5551, 0.6434, 0.7519], ["O", 0.1638, 0.8367, 0.9044], ["B", 0.8808, 0.8084, 0.8258], ["O", 0.1953, 0.8951, 0.6172], ["N", 0.773, 0.3753, 0.62], ["O", 0.9161, 0.8323, 0.9728], ["O", 0.6065, 0.5408, 0.6578], ["O", 0.926, 0.9951, 0.4732], ["O", 0.3085, 0.2815, 0.8005], ["O", 0.2386, 0.2581, 0.5042], ["B", 0.631, 0.6521, 0.883], ["O", 0.0009, 0.4124, 0.6899], ["O", 0.5421, 0.5763, 0.7929], ["O", 0.3021, 0.2069, 0.6799], ["N", 0.702, 0.555, 0.8776], ["O", 0.7338, 0.5079, 0.5355], ["B", 0.0759, 0.913, 0.6214], ["N", 0.5558, 0.7458, 0.8828], ["B", 0.7797, 0.5224, 0.9146], ["Y", 0.4944, 0.253, 0.8531], ["O", 0.0092, 0.0102, 0.6076], ["Y", 0.1462, 0.3184, 0.6488], ["O", 0.9015, 0.0276, 0.7343], ["O", 0.5253, 0.0589, 0.8126], ["B", 0.3436, 0.4725, 0.6191], ["B", 0.6105, 0.349, 0.759], ["O", 0.5022, 0.9184, 0.5806], ["O", 0.1234, 0.7615, 0.7542], ["Y", 0.7969, 0.5154, 0.6817], ["Y", 0.7435, 0.5134, 0.8017], ["O", 0.4016, 0.4732, 0.6596], ["N", 0.4565, 0.8062, 0.9572], ["Y", 0.3096, 0.9212, 0.5515], ["O", 0.9349, 0.551, 0.7428], ["O", 0.2335, 0.45, 0.9456], ["B", 0.5015, 0.5308, 0.6788], ["O", 0.9852, 0.5065, 0.5877], ["B", 0.4881, 0.9077, 0.6248], ["O", 0.505, 0.3202, 0.7372], ["O", 0.5464, 0.4864, 0.4999], ["O", 0.9365, 0.1598, 0.5613], ["B", 0.1797, 0.6831, 0.7258], ["B", 0.406, 0.0168, 0.8155], ["O", 0.6168, 0.3371, 0.8047], ["O", 0.6319, 0.1574, 0.8913], ["B", 0.6657, 0.082, 0.507], ["O", 0.3725, 0.8673, 0.8869], ["O", 0.6891, 0.6507, 0.7396], ["N", 0.1571, 0.5473, 0.727], ["B", 0.9783, 0.1339, 0.6018], ["B", 0.2553, 0.1761, 0.8117], ["N", 0.7442, 0.0292, 0.9393], ["Y", 0.9041, 0.2138, 0.71], ["Y", 0.7961, 0.0306, 0.8659], ["O", 0.8987, 0.5607, 0.9154], ["Y", 0.4264, 0.731, 0.8229], ["B", 0.0101, 0.1677, 0.8731], ["Y", 0.4058, 0.8813, 0.7127], ["O", 0.5507, 0.6661, 0.5804], ["O", 0.7197, 0.005, 0.5351], ["O", 0.2176, 0.6897, 0.4928], ["B", 0.7522, 0.7495, 0.7587], ["O", 0.4749, 0.9947, 0.6548], ["O", 0.3462, 0.4247, 0.467], ["O", 0.3579, 0.9204, 0.7963], ["O", 0.5042, 0.7618, 0.7567], ["O", 0.8695, 0.3577, 0.4701], ["O", 0.1074, 0.1699, 0.7093], ["B", 0.6507, 0.1189, 0.9343], ["O", 0.7219, 0.0311, 0.7861], ["Y", 0.0647, 0.5958, 0.7991], ["Y", 0.5992, 0.4609, 0.5908], ["O", 0.2591, 0.7303, 0.6951], ["Y", 0.0842, 0.973, 0.7599], ["B", 0.2744, 0.7904, 0.8968], ["B", 0.0321, 0.5023, 0.7197], ["B", 0.6533, 0.5492, 0.5058], ["B", 0.9234, 0.3121, 0.8178], ["O", 0.6223, 0.6314, 0.9853], ["N", 0.034, 0.4871, 0.5101], ["O", 0.0917, 0.6474, 0.9779], ["B", 0.8224, 0.9591, 0.7625], ["O", 0.2215, 0.4952, 0.6211], ["O", 0.245, 0.0967, 0.5567], ["O", 0.5506, 0.057, 0.4909], ["O", 0.1129, 0.2308, 0.8829], ["O", 0.8291, 0.837, 0.8683], ["O", 0.7377, 0.4517, 0.9481], ["O", 0.3964, 0.4474, 0.5804], ["B", 0.1387, 0.7406, 0.5229], ["O", 0.2531, 0.0145, 0.7169], ["O", 0.7228, 0.2092, 0.6745], ["O", 0.5467, 0.0321, 0.7362], ["O", 0.1177, 0.5732, 0.873], ["N", 0.2756, 0.5775, 0.8159], ["O", 0.3398, 0.102, 0.8425], ["O", 0.7976, 0.7221, 0.7999], ["B", 0.028, 0.5531, 0.5505], ["B", 0.2341, 0.5973, 0.8592], ["O", 0.7096, 0.4018, 0.7392], ["B", 0.2235, 0.1294, 0.7022], ["O", 0.902, 0.9207, 0.7997], ["O", 0.1183, 0.8596, 0.5273], ["O", 0.1555, 0.113, 0.803], ["B", 0.2169, 0.2097, 0.5469], ["O", 0.9668, 0.3152, 0.9608], ["O", 0.1304, 0.1113, 0.4561], ["Y", 0.178, 0.6899, 0.6304], ["Y", 0.9242, 0.9556, 0.5385], ["Y", 0.2508, 0.4541, 0.5274], ["O", 0.3797, 0.3464, 0.8993], ["O", 0.9368, 0.4311, 0.8321], ["O", 0.3991, 0.3456, 0.9772], ["B", 0.6012, 0.0376, 0.7752], ["O", 0.8247, 0.7956, 0.5029], ["O", 0.0945, 0.6634, 0.5557], ["O", 0.9097, 0.2231, 0.8528], ["O", 0.4793, 0.5728, 0.72], ["O", 0.8278, 0.8299, 0.5929], ["O", 0.178, 0.2989, 0.5745], ["O", 0.1118, 0.1304, 0.9836], ["O", 0.9151, 0.2772, 0.7769], ["O", 0.3038, 0.6698, 0.8879], ["O", 0.8469, 0.679, 0.65], ["O", 0.6568, 0.6599, 0.4841], ["N", 0.377, 0.8807, 0.4786], ["Y", 0.9802, 0.742, 0.9044], ["Y", 0.8806, 0.36, 0.5577], ["O", 0.9848, 0.212, 0.6353], ["O", 0.0089, 0.8125, 0.6368], ["O", 0.4729, 0.7866, 0.6404], ["B", 0.885, 0.7724, 0.6269], ["B", 0.6972, 0.283, 0.6386], ["Y", 0.3469, 0.4544, 0.7623], ["Y", 0.0403, 0.4119, 0.9062], ["Y", 0.6682, 0.8107, 0.5513], ["B", 0.4532, 0.7176, 0.6004], ["O", 0.7228, 0.1906, 0.4944], ["O", 0.7669, 0.8572, 0.7396], ["O", 0.3081, 0.036, 0.9525], ["O", 0.5793, 0.1685, 0.9674], ["B", 0.4742, 0.8069, 0.913], ["O", 0.5751, 0.2754, 0.6241], ["Y", 0.5129, 0.1784, 0.6834], ["B", 0.3408, 0.379, 0.9389], ["Y", 0.2033, 0.0399, 0.8975], ["O", 0.3371, 0.7135, 0.585]]}, "structure_after_r2scan": {"lattice_angstrom": [[10.99, 0.0, 0.0], [0.0, 10.99, 0.0], [0.0, 0.0, 30.567]], "sites_fractional": [["Si", 0.0122, 0.0198, 0.4357], ["Si", 0.2161, 0.2147, 0.4506], ["Si", 0.9711, 0.4602, 0.4584], ["Si", 0.2779, 0.7714, 0.4512], ["Si", 0.4737, 0.9687, 0.4523], ["Si", 0.7644, 0.2573, 0.4456], ["Si", 0.4687, 0.4806, 0.4514], ["Si", 0.7515, 0.7373, 0.4548], ["Ge", 0.1188, 0.37, 0.4089], ["Si", 0.3763, 0.1217, 0.4094], ["Ge", 0.129, 0.865, 0.4043], ["Si", 0.3844, 0.6328, 0.4067], ["Ge", 0.6137, 0.3698, 0.4071], ["Si", 0.8759, 0.1348, 0.3968], ["Ge", 0.6243, 0.8656, 0.4085], ["Si", 0.8863, 0.6216, 0.4112], ["Si", 0.0029, 0.257, 0.3565], ["Ge", 0.2533, 0.0004, 0.3597], ["Si", 0.9998, 0.7432, 0.3604], ["Ge", 0.2505, 0.5027, 0.3626], ["Si", 0.4953, 0.2441, 0.3603], ["Ge", 0.7459, 0.9974, 0.3596], ["Si", 0.5023, 0.7499, 0.3589], ["Ge", 0.7499, 0.5022, 0.3626], ["Si", 0.1236, 0.1264, 0.3146], ["Si", 0.3764, 0.3736, 0.3146], ["Si", 0.1236, 0.6264, 0.3146], ["Si", 0.3764, 0.8736, 0.3146], ["Si", 0.6236, 0.1264, 0.3146], ["Si", 0.8764, 0.3736, 0.3146], ["Si", 0.6236, 0.6264, 0.3146], ["Si", 0.8764, 0.8736, 0.3146], ["Si", 0.9986, 0.0014, 0.2706], ["Si", 0.2514, 0.2486, 0.2706], ["Si", 0.9986, 0.5014, 0.2706], ["Si", 0.2514, 0.7486, 0.2706], ["Si", 0.4986, 0.0014, 0.2706], ["Si", 0.7514, 0.2486, 0.2706], ["Si", 0.4986, 0.5014, 0.2706], ["Si", 0.7514, 0.7486, 0.2706], ["Ge", 0.1236, 0.3736, 0.2257], ["Si", 0.3764, 0.1264, 0.2257], ["Ge", 0.1236, 0.8736, 0.2257], ["Si", 0.3764, 0.6264, 0.2257], ["Ge", 0.6236, 0.3736, 0.2257], ["Si", 0.8764, 0.1264, 0.2257], ["Ge", 0.6236, 0.8736, 0.2257], ["Si", 0.8764, 0.6264, 0.2257], ["Si", 0.9986, 0.2486, 0.1798], ["Ge", 0.2514, 0.0014, 0.1798], ["Si", 0.9986, 0.7486, 0.1798], ["Ge", 0.2514, 0.5014, 0.1798], ["Si", 0.4986, 0.2486, 0.1798], ["Ge", 0.7514, 0.0014, 0.1798], ["Si", 0.4986, 0.7486, 0.1798], ["Ge", 0.7514, 0.5014, 0.1798], ["Si", 0.1236, 0.1264, 0.1348], ["Si", 0.3764, 0.3736, 0.1348], ["Si", 0.1236, 0.6264, 0.1348], ["Si", 0.3764, 0.8736, 0.1348], ["Si", 0.6236, 0.1264, 0.1348], ["Si", 0.8764, 0.3736, 0.1348], ["Si", 0.6236, 0.6264, 0.1348], ["Si", 0.8764, 0.8736, 0.1348], ["Si", 0.9999, 0.0014, 0.0904], ["Si", 0.2493, 0.2565, 0.0921], ["Si", 0.9961, 0.5001, 0.0913], ["Si", 0.2532, 0.7499, 0.09], ["Si", 0.5039, 0.9995, 0.0897], ["Si", 0.7525, 0.245, 0.0885], ["Si", 0.4939, 0.5013, 0.0892], ["Si", 0.7484, 0.7509, 0.0906], ["Ge", 0.1172, 0.3741, 0.0455], ["Si", 0.3804, 0.1366, 0.0505], ["Ge", 0.128, 0.8772, 0.0455], ["Si", 0.3756, 0.6326, 0.0418], ["Ge", 0.6196, 0.3699, 0.0453], ["Si", 0.8817, 0.1209, 0.0421], ["Ge", 0.6255, 0.87, 0.0416], ["Si", 0.872, 0.6238, 0.0471], ["Si", 0.0168, 0.234, 0.9982], ["Ge", 0.2423, 0.0342, 0.0048], ["Si", 0.9999, 0.7459, 0.0057], ["Ge", 0.2084, 0.5349, 0.9993], ["Si", 0.4903, 0.2531, 0.0001], ["Ge", 0.7791, 0.9739, 0.9924], ["Si", 0.5168, 0.7331, 0.9956], ["Ge", 0.7255, 0.5163, 0.0006], ["O", 0.9825, 0.0562, 0.8853], ["O", 0.9946, 0.7758, 0.8316], ["B", 0.5434, 0.6518, 0.7525], ["O", 0.1623, 0.8574, 0.9039], ["B", 0.8726, 0.8182, 0.8256], ["O", 0.1743, 0.9025, 0.6158], ["N", 0.746, 0.3844, 0.6203], ["O", 0.9172, 0.8326, 0.9718], ["O", 0.5787, 0.5561, 0.6556], ["O", 0.9154, 0.966, 0.4692], ["O", 0.2814, 0.2914, 0.8003], ["O", 0.2309, 0.2598, 0.5031], ["B", 0.6278, 0.6584, 0.879], ["O", 0.9693, 0.4149, 0.6895], ["O", 0.5409, 0.5941, 0.795], ["O", 0.2662, 0.2189, 0.6796], ["N", 0.6979, 0.56, 0.8752], ["O", 0.7276, 0.4995, 0.5343], ["B", 0.0548, 0.9213, 0.6196], ["N", 0.5547, 0.7546, 0.8787], ["B", 0.7767, 0.532, 0.9123], ["Y", 0.4724, 0.248, 0.8518], ["O", 0.9878, 0.019, 0.6068], ["Y", 0.1131, 0.3283, 0.6449], ["O", 0.8684, 0.0416, 0.7359], ["O", 0.4891, 0.0602, 0.8117], ["B", 0.3247, 0.4793, 0.6232], ["B", 0.5789, 0.3539, 0.7576], ["O", 0.4688, 0.9393, 0.5817], ["O", 0.0863, 0.7675, 0.7485], ["Y", 0.7687, 0.5253, 0.6806], ["Y", 0.7312, 0.5077, 0.7986], ["O", 0.3792, 0.4751, 0.6645], ["N", 0.4532, 0.7994, 0.9537], ["Y", 0.2862, 0.9239, 0.5481], ["O", 0.9062, 0.5498, 0.7437], ["O", 0.2296, 0.4547, 0.9451], ["B", 0.4815, 0.5367, 0.6804], ["O", 0.9787, 0.4974, 0.5884], ["B", 0.4536, 0.9206, 0.6256], ["O", 0.4723, 0.322, 0.7372], ["O", 0.5349, 0.4872, 0.5021], ["O", 0.9379, 0.1555, 0.5507], ["B", 0.1498, 0.6867, 0.7233], ["B", 0.3684, 0.0194, 0.8138], ["O", 0.5899, 0.3425, 0.803], ["O", 0.6126, 0.1509, 0.89], ["B", 0.6621, 0.0819, 0.5077], ["O", 0.3745, 0.878, 0.8846], ["O", 0.6783, 0.6572, 0.7392], ["N", 0.126, 0.5515, 0.7254], ["B", 0.9643, 0.1387, 0.5933], ["B", 0.2234, 0.1867, 0.809], ["N", 0.7331, 0.0321, 0.9398], ["Y", 0.8679, 0.2234, 0.709], ["Y", 0.7795, 0.0314, 0.8663], ["O", 0.8945, 0.574, 0.9132], ["Y", 0.4169, 0.7385, 0.8213], ["B", 0.9929, 0.1722, 0.8703], ["Y", 0.3761, 0.8896, 0.7143], ["O", 0.5334, 0.6857, 0.5779], ["O", 0.7193, 0.0314, 0.5422], ["O", 0.2081, 0.6857, 0.4921], ["B", 0.7432, 0.7534, 0.7591], ["O", 0.436, 0.0049, 0.6562], ["O", 0.3384, 0.4284, 0.4664], ["O", 0.325, 0.9228, 0.793], ["O", 0.4882, 0.7692, 0.7539], ["O", 0.8599, 0.3568, 0.4684], ["O", 0.0659, 0.1673, 0.6997], ["B", 0.637, 0.1183, 0.9336], ["O", 0.6891, 0.0361, 0.7875], ["Y", 0.0383, 0.6107, 0.798], ["Y", 0.5814, 0.4752, 0.5875], ["O", 0.2371, 0.7311, 0.6947], ["Y", 0.0532, 0.9799, 0.7581], ["B", 0.271, 0.8091, 0.8943], ["B", 0.0021, 0.5041, 0.7196], ["B", 0.653, 0.5348, 0.5018], ["B", 0.9028, 0.3165, 0.8163], ["O", 0.6234, 0.6342, 0.9844], ["N", 0.025, 0.4802, 0.5102], ["O", 0.0905, 0.6482, 0.9776], ["B", 0.7927, 0.97, 0.7642], ["O", 0.203, 0.5026, 0.6247], ["O", 0.2163, 0.0962, 0.5543], ["O", 0.557, 0.0202, 0.4947], ["O", 0.0924, 0.2416, 0.8795], ["O", 0.8195, 0.8373, 0.8681], ["O", 0.7387, 0.4582, 0.9459], ["O", 0.3791, 0.4622, 0.5842], ["B", 0.1257, 0.7333, 0.5216], ["O", 0.2199, 0.0229, 0.7144], ["O", 0.6918, 0.2126, 0.6723], ["O", 0.5189, 0.0427, 0.7353], ["O", 0.1049, 0.5889, 0.8706], ["N", 0.2567, 0.5884, 0.8115], ["O", 0.3002, 0.1045, 0.8396], ["O", 0.8023, 0.7228, 0.7978], ["B", 0.0183, 0.5441, 0.5504], ["B", 0.2192, 0.6133, 0.8549], ["O", 0.6742, 0.4071, 0.7355], ["B", 0.187, 0.1348, 0.6982], ["O", 0.8758, 0.9349, 0.8009], ["O", 0.1001, 0.8517, 0.5257], ["O", 0.1228, 0.1326, 0.7952], ["B", 0.2023, 0.2126, 0.5453], ["O", 0.9677, 0.316, 0.9589], ["O", 0.1163, 0.1059, 0.459], ["Y", 0.1583, 0.6971, 0.6288], ["Y", 0.9086, 0.95, 0.5356], ["Y", 0.2436, 0.4569, 0.5261], ["O", 0.3556, 0.323, 0.9013], ["O", 0.9302, 0.4299, 0.8334], ["O", 0.3934, 0.3495, 0.9779], ["B", 0.5695, 0.0433, 0.775], ["O", 0.7738, 0.7984, 0.503], ["O", 0.0822, 0.6566, 0.5549], ["O", 0.8938, 0.2163, 0.8463], ["O", 0.4681, 0.5728, 0.7228], ["O", 0.8048, 0.8363, 0.5914], ["O", 0.1732, 0.3039, 0.5735], ["O", 0.1163, 0.1324, 0.9794], ["O", 0.8689, 0.3009, 0.7751], ["O", 0.2914, 0.6876, 0.8821], ["O", 0.8292, 0.6829, 0.6476], ["O", 0.6691, 0.6155, 0.4686], ["N", 0.3673, 0.8771, 0.4776], ["Y", 0.9791, 0.7559, 0.9035], ["Y", 0.8657, 0.3547, 0.5607], ["O", 0.9539, 0.2308, 0.6223], ["O", 0.9877, 0.8191, 0.6338], ["O", 0.4489, 0.7979, 0.639], ["B", 0.8637, 0.7782, 0.6245], ["B", 0.6677, 0.2921, 0.6376], ["Y", 0.313, 0.459, 0.7582], ["Y", 0.0356, 0.4246, 0.9058], ["Y", 0.6368, 0.8458, 0.5522], ["B", 0.4335, 0.7284, 0.5991], ["O", 0.7033, 0.1872, 0.4884], ["O", 0.7435, 0.8648, 0.7419], ["O", 0.314, 0.0324, 0.9542], ["O", 0.5695, 0.1722, 0.9667], ["B", 0.473, 0.8103, 0.91], ["O", 0.5463, 0.2892, 0.6229], ["Y", 0.4793, 0.1893, 0.6815], ["B", 0.329, 0.3736, 0.94], ["Y", 0.1869, 0.0649, 0.906], ["O", 0.3175, 0.72, 0.5839]]}, "definitions": "The barrier for holes is the channel's valence edge less the insulator's, and that for electrons is the insulator's conduction edge less the channel's. By our own rule, the glass's valence edge passes over one filled level for every 20 anions, which in oxides usually puts it 0.2 to 0.7 eV under the highest, and with nitrogen can put it further. Its conduction edge passes over up to as many empty levels that are spread over fewer than ten atoms.", "run_times": ["r²SCAN and HSE06 on the channel's crystal in our DFT code (8 atoms): 120 s on 16 vCPUs (Intel Xeon).", "melt, quench and vibrations of the glass with PET-MAD, 6 runs (114 atoms): 2,441 to 2,933 s each on 4 vCPUs (AMD EPYC).", "r²SCAN relaxation of the glass in our DFT code, 6 runs (114 atoms): 241 to 974 s each on 16 vCPUs (AMD EPYC, Intel Xeon).", "levels of the glass in our DFT code, once with HSE06 and twice with dielectric-dependent PBE0, 6 runs (114 atoms): 187 to 387 s each on 16 vCPUs (AMD EPYC, Intel Xeon).", "melt and quench of the insulator on the channel with PET-MAD, 10 runs (237 atoms): 617 to 4,186 s each on 16 vCPUs (AMD EPYC, Intel Xeon).", "r²SCAN relaxation of the stack in our DFT code, 10 runs (237 atoms): 182 to 443 s each on 16 vCPUs (AMD EPYC, Intel Xeon)."]}